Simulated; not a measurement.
{"material": "amorphous Al₀.₆Hf₀.₄O₁.₀₃N₀.₄₄ on GaN", "family": "amorphous insulators on GaN and silicon carbide", "design": {"channel": "GaN", "host": "Al", "guest": "Hf", "share": 0.4, "nitrogen": 0.3}, "what": "one periodic stack of amorphous Al₀.₆Hf₀.₄O₁.₀₃N₀.₄₄ and GaN(0001), with two interfaces", "formula": "Al30Ga120Hf20H18N144O58", "method": "Quenched from the melt with the learned potential PET-MAD, and partly relaxed in r²SCAN with the channel's inner planes held. The barriers use this stack's line-up, HSE06 edges for the channel, and dielectric-dependent PBE0 edges for the vibrating glass. The channel is two mirrored halves, whose backs are capped with hydrogen and face each other across a gap.", "check_against_measurements": {"summary": "Barriers for holes were compared with 18 photoemission values from three groups, mostly of simple oxides on GaN. A change of insulator within one group's values was 0.63 eV off, against 1.03 eV for predicting no change, but among the metal oxides alone it was hardly better than predicting no change. Barriers for electrons failed the same check (1.6 eV off, no better than no change), and oxynitrides, the interface's own dipole and the other properties are unchecked.", "properties": {"barrier for holes": {"bar": "missed, with an error in a change of 0.63 eV, where 0.5 was allowed and predicting no change gives 1.03", "least_change_taken_as_resolved": "0.65 eV"}}, "failed": {"barrier for electrons": "an error in a change of 1.63 eV, against a bar of 0.50 and 1.60 for predicting no change"}}, "known_limit": "Against 12 measured cases on GaN and SiC, ten of this method's conduction edges were within about 0.8 eV, as often high as low. MgO's was about 3 eV too low, and that of an oxide of Al and Ti 1.5 eV too high. So a change in the barrier for electrons between insulators was no better than predicting none.", "caveats": ["By our own rule, a cell is partly crystallised if its cations' strongest Bragg peak is over half a perfect crystal's. Glassy ones have 0.15 to 0.4 of it, and some lie between.", "The hybrid's gaps of these glasses can miss those of real films by about 2 eV either way. Silica's is 9.9 eV against a measured 8.9 (Afanas'ev and Stesmans, 2000), and MgO's barriers on GaN are 2.3 eV for holes and 0.1 for electrons, against a measured 1.2 and 2.8 (Supardan and colleagues, 2019)."], "against_photoemission": "This very pair wasn't compared. In the check's Al₂O₃ on GaN, the insulator's conduction edge over the channel's valence edge is 0.13 eV above the median of 3 series of measurements (whose values span 0.8 eV), and the barrier for holes is within 0.1 eV of the median of 2 series of measurements (whose values span 0.8 eV). In the check's Al₀.₆₄Ti₀.₃₆O₁.₆₈ on GaN, the insulator's conduction edge over the channel's valence edge is 1.55 eV above one group's measured value, and the barrier for holes is 0.66 eV above one group's measured value. Nitrogen moves the valence edge, and this design may miss by another amount.", "quench_ps": 13.8, "partly_crystallised": false, "strongest_bragg_peak_of_the_cations": 0.214, "barriers_ev": {"electrons": 1.712, "holes": 0.157}, "r2scan_gap_at_one_k_point_ev": 1.522, "largest_force_left_ev_angstrom": 0.044, "structure_from_learned_potential": {"lattice_angstrom": [[9.567, 5.524, 0.0], [-9.567, 5.524, 0.0], [0.0, 0.0, 45.92]], "sites_fractional": [["Ga", 0.0014, 0.5077, 0.6093], ["Ga", 0.1663, 0.8385, 0.6113], ["Ga", 0.9952, 0.0078, 0.6142], ["Ga", 0.1592, 0.334, 0.6148], ["Ga", 0.3347, 0.674, 0.6174], ["Ga", 0.3254, 0.1728, 0.6141], ["Ga", 0.4949, 0.502, 0.6082], ["Ga", 0.6658, 0.8435, 0.6081], ["Ga", 0.4943, 0.0069, 0.6088], ["Ga", 0.6606, 0.3341, 0.6092], ["Ga", 0.8302, 0.6709, 0.6035], ["Ga", 0.8296, 0.1721, 0.6079], ["N", 0.1713, 0.6733, 0.5984], ["N", 0.3286, 0.0088, 0.5971], ["N", 0.161, 0.1694, 0.5982], ["N", 0.3272, 0.5053, 0.5995], ["N", 0.4921, 0.8364, 0.597], ["N", 0.494, 0.3348, 0.5966], ["N", 0.6635, 0.6707, 0.5958], ["N", 0.8346, 0.0073, 0.596], ["N", 0.6616, 0.1701, 0.5953], ["N", 0.8299, 0.5027, 0.5969], ["N", 0.9974, 0.8396, 0.5983], ["N", 0.9988, 0.3398, 0.5962], ["Ga", 0.1693, 0.6682, 0.5553], ["Ga", 0.3329, 0.0022, 0.5546], ["Ga", 0.1663, 0.1674, 0.5557], ["Ga", 0.3302, 0.5008, 0.5558], ["Ga", 0.4971, 0.8325, 0.5546], ["Ga", 0.4979, 0.3321, 0.5542], ["Ga", 0.6648, 0.6669, 0.5529], ["Ga", 0.8348, 0.0013, 0.5539], ["Ga", 0.6659, 0.1664, 0.5534], ["Ga", 0.8331, 0.4987, 0.5533], ["Ga", 0.0021, 0.8369, 0.5542], ["Ga", 0.0012, 0.334, 0.5543], ["N", 0.0, 0.5, 0.5405], ["N", 0.1667, 0.8333, 0.5405], ["N", 0.0, 0.0, 0.5405], ["N", 0.1667, 0.3333, 0.5405], ["N", 0.3333, 0.6667, 0.5405], ["N", 0.3333, 0.1667, 0.5405], ["N", 0.5, 0.5, 0.5405], ["N", 0.6667, 0.8333, 0.5405], ["N", 0.5, 0.0, 0.5405], ["N", 0.6667, 0.3333, 0.5405], ["N", 0.8333, 0.6667, 0.5405], ["N", 0.8333, 0.1667, 0.5405], ["Ga", 0.0, 0.5, 0.4979], ["Ga", 0.1667, 0.8333, 0.4979], ["Ga", 0.0, 0.0, 0.4979], ["Ga", 0.1667, 0.3333, 0.4979], ["Ga", 0.3333, 0.6667, 0.4979], ["Ga", 0.3333, 0.1667, 0.4979], ["Ga", 0.5, 0.5, 0.4979], ["Ga", 0.6667, 0.8333, 0.4979], ["Ga", 0.5, 0.0, 0.4979], ["Ga", 0.6667, 0.3333, 0.4979], ["Ga", 0.8333, 0.6667, 0.4979], ["Ga", 0.8333, 0.1667, 0.4979], ["N", 0.1667, 0.6667, 0.484], ["N", 0.3333, 1.0, 0.484], ["N", 0.1667, 0.1667, 0.484], ["N", 0.3333, 0.5, 0.484], ["N", 0.5, 0.8333, 0.484], ["N", 0.5, 0.3333, 0.484], ["N", 0.6667, 0.6667, 0.484], ["N", 0.8333, 1.0, 0.484], ["N", 0.6667, 0.1667, 0.484], ["N", 0.8333, 0.5, 0.484], ["N", 0.0, 0.8333, 0.484], ["N", 1.0, 0.3333, 0.484], ["Ga", 0.1667, 0.6667, 0.4413], ["Ga", 0.3333, 1.0, 0.4413], ["Ga", 0.1667, 0.1667, 0.4413], ["Ga", 0.3333, 0.5, 0.4413], ["Ga", 0.5, 0.8333, 0.4413], ["Ga", 0.5, 0.3333, 0.4413], ["Ga", 0.6667, 0.6667, 0.4413], ["Ga", 0.8333, 1.0, 0.4413], ["Ga", 0.6667, 0.1667, 0.4413], ["Ga", 0.8333, 0.5, 0.4413], ["Ga", 0.0, 0.8333, 0.4413], ["Ga", 1.0, 0.3333, 0.4413], ["N", 0.0, 0.5, 0.4274], ["N", 0.1667, 0.8333, 0.4274], ["N", 0.0, 0.0, 0.4274], ["N", 0.1667, 0.3333, 0.4274], ["N", 0.3333, 0.6667, 0.4274], ["N", 0.3333, 0.1667, 0.4274], ["N", 0.5, 0.5, 0.4274], ["N", 0.6667, 0.8333, 0.4274], ["N", 0.5, 0.0, 0.4274], ["N", 0.6667, 0.3333, 0.4274], ["N", 0.8333, 0.6667, 0.4274], ["N", 0.8333, 0.1667, 0.4274], ["Ga", 0.0, 0.5, 0.3848], ["Ga", 0.1667, 0.8333, 0.3848], ["Ga", 0.0, 0.0, 0.3848], ["Ga", 0.1667, 0.3333, 0.3848], ["Ga", 0.3333, 0.6667, 0.3848], ["Ga", 0.3333, 0.1667, 0.3848], ["Ga", 0.5, 0.5, 0.3848], ["Ga", 0.6667, 0.8333, 0.3848], ["Ga", 0.5, 0.0, 0.3848], ["Ga", 0.6667, 0.3333, 0.3848], ["Ga", 0.8333, 0.6667, 0.3848], ["Ga", 0.8333, 0.1667, 0.3848], ["N", 0.1667, 0.6667, 0.3708], ["N", 0.3333, 1.0, 0.3708], ["N", 0.1667, 0.1667, 0.3708], ["N", 0.3333, 0.5, 0.3708], ["N", 0.5, 0.8333, 0.3708], ["N", 0.5, 0.3333, 0.3708], ["N", 0.6667, 0.6667, 0.3708], ["N", 0.8333, 1.0, 0.3708], ["N", 0.6667, 0.1667, 0.3708], ["N", 0.8333, 0.5, 0.3708], ["N", 0.0, 0.8333, 0.3708], ["N", 1.0, 0.3333, 0.3708], ["H", 0.3333, 1.0, 0.3486], ["H", 0.1667, 0.1667, 0.3486], ["H", 0.3333, 0.5, 0.3486], ["H", 0.5, 0.8333, 0.3486], ["H", 0.6667, 0.6667, 0.3486], ["H", 0.6667, 0.1667, 0.3486], ["H", 0.8333, 0.5, 0.3486], ["H", 0.0, 0.8333, 0.3486], ["H", 1.0, 0.3333, 0.3486], ["Ga", 0.006, 0.4916, 0.9995], ["Ga", 0.1681, 0.8283, 0.0003], ["Ga", 0.0014, 0.994, 0.0021], ["Ga", 0.1716, 0.3292, 0.0025], ["Ga", 0.3368, 0.6636, 0.9999], ["Ga", 0.3388, 0.1619, 0.9993], ["Ga", 0.5009, 0.4956, 0.9993], ["Ga", 0.6688, 0.8271, 0.9991], ["Ga", 0.5029, 0.9968, 0.9969], ["Ga", 0.6727, 0.3313, 0.0006], ["Ga", 0.836, 0.6597, 0.0023], ["Ga", 0.8384, 0.1599, 0.9977], ["N", 0.1675, 0.6596, 0.0141], ["N", 0.3368, 0.9974, 0.0139], ["N", 0.1717, 0.1611, 0.0137], ["N", 0.3373, 0.4978, 0.0143], ["N", 0.5048, 0.8325, 0.0132], ["N", 0.5042, 0.3309, 0.0133], ["N", 0.6673, 0.6597, 0.0135], ["N", 0.8336, 0.9946, 0.0139], ["N", 0.6721, 0.1629, 0.0121], ["N", 0.8388, 0.4937, 0.0143], ["N", 0.0009, 0.8277, 0.0154], ["N", 0.0022, 0.325, 0.0139], ["Ga", 0.1667, 0.6656, 0.0564], ["Ga", 0.3342, 0.9998, 0.0562], ["Ga", 0.1678, 0.1657, 0.0568], ["Ga", 0.3344, 0.5007, 0.0568], ["Ga", 0.5008, 0.834, 0.0559], ["Ga", 0.5004, 0.3331, 0.0563], ["Ga", 0.6663, 0.6661, 0.0564], ["Ga", 0.8327, 0.9995, 0.0564], ["Ga", 0.6672, 0.1652, 0.0556], ["Ga", 0.8343, 0.4988, 0.0569], ["Ga", 0.0007, 0.8327, 0.0573], ["Ga", 0.9995, 0.332, 0.0565], ["N", 0.0, 0.5, 0.0705], ["N", 0.1667, 0.8333, 0.0705], ["N", 0.0, 0.0, 0.0705], ["N", 0.1667, 0.3333, 0.0705], ["N", 0.3333, 0.6667, 0.0705], ["N", 0.3333, 0.1667, 0.0705], ["N", 0.5, 0.5, 0.0705], ["N", 0.6667, 0.8333, 0.0705], ["N", 0.5, 0.0, 0.0705], ["N", 0.6667, 0.3333, 0.0705], ["N", 0.8333, 0.6667, 0.0705], ["N", 0.8333, 0.1667, 0.0705], ["Ga", 0.0, 0.5, 0.1131], ["Ga", 0.1667, 0.8333, 0.1131], ["Ga", 0.0, 0.0, 0.1131], ["Ga", 0.1667, 0.3333, 0.1131], ["Ga", 0.3333, 0.6667, 0.1131], ["Ga", 0.3333, 0.1667, 0.1131], ["Ga", 0.5, 0.5, 0.1131], ["Ga", 0.6667, 0.8333, 0.1131], ["Ga", 0.5, 0.0, 0.1131], ["Ga", 0.6667, 0.3333, 0.1131], ["Ga", 0.8333, 0.6667, 0.1131], ["Ga", 0.8333, 0.1667, 0.1131], ["N", 0.1667, 0.6667, 0.1271], ["N", 0.3333, 1.0, 0.1271], ["N", 0.1667, 0.1667, 0.1271], ["N", 0.3333, 0.5, 0.1271], ["N", 0.5, 0.8333, 0.1271], ["N", 0.5, 0.3333, 0.1271], ["N", 0.6667, 0.6667, 0.1271], ["N", 0.8333, 1.0, 0.1271], ["N", 0.6667, 0.1667, 0.1271], ["N", 0.8333, 0.5, 0.1271], ["N", 0.0, 0.8333, 0.1271], ["N", 1.0, 0.3333, 0.1271], ["Ga", 0.1667, 0.6667, 0.1697], ["Ga", 0.3333, 1.0, 0.1697], ["Ga", 0.1667, 0.1667, 0.1697], ["Ga", 0.3333, 0.5, 0.1697], ["Ga", 0.5, 0.8333, 0.1697], ["Ga", 0.5, 0.3333, 0.1697], ["Ga", 0.6667, 0.6667, 0.1697], ["Ga", 0.8333, 1.0, 0.1697], ["Ga", 0.6667, 0.1667, 0.1697], ["Ga", 0.8333, 0.5, 0.1697], ["Ga", 0.0, 0.8333, 0.1697], ["Ga", 1.0, 0.3333, 0.1697], ["N", 0.0, 0.5, 0.1836], ["N", 0.1667, 0.8333, 0.1836], ["N", 0.0, 0.0, 0.1836], ["N", 0.1667, 0.3333, 0.1836], ["N", 0.3333, 0.6667, 0.1836], ["N", 0.3333, 0.1667, 0.1836], ["N", 0.5, 0.5, 0.1836], ["N", 0.6667, 0.8333, 0.1836], ["N", 0.5, 0.0, 0.1836], ["N", 0.6667, 0.3333, 0.1836], ["N", 0.8333, 0.6667, 0.1836], ["N", 0.8333, 0.1667, 0.1836], ["Ga", 0.0, 0.5, 0.2262], ["Ga", 0.1667, 0.8333, 0.2262], ["Ga", 0.0, 0.0, 0.2262], ["Ga", 0.1667, 0.3333, 0.2262], ["Ga", 0.3333, 0.6667, 0.2262], ["Ga", 0.3333, 0.1667, 0.2262], ["Ga", 0.5, 0.5, 0.2262], ["Ga", 0.6667, 0.8333, 0.2262], ["Ga", 0.5, 0.0, 0.2262], ["Ga", 0.6667, 0.3333, 0.2262], ["Ga", 0.8333, 0.6667, 0.2262], ["Ga", 0.8333, 0.1667, 0.2262], ["N", 0.1667, 0.6667, 0.2402], ["N", 0.3333, 1.0, 0.2402], ["N", 0.1667, 0.1667, 0.2402], ["N", 0.3333, 0.5, 0.2402], ["N", 0.5, 0.8333, 0.2402], ["N", 0.5, 0.3333, 0.2402], ["N", 0.6667, 0.6667, 0.2402], ["N", 0.8333, 1.0, 0.2402], ["N", 0.6667, 0.1667, 0.2402], ["N", 0.8333, 0.5, 0.2402], ["N", 0.0, 0.8333, 0.2402], ["N", 1.0, 0.3333, 0.2402], ["H", 0.3333, 1.0, 0.2624], ["H", 0.1667, 0.1667, 0.2624], ["H", 0.3333, 0.5, 0.2624], ["H", 0.5, 0.8333, 0.2624], ["H", 0.6667, 0.6667, 0.2624], ["H", 0.6667, 0.1667, 0.2624], ["H", 0.8333, 0.5, 0.2624], ["H", 0.0, 0.8333, 0.2624], ["H", 1.0, 0.3333, 0.2624], ["Hf", 0.2841, 0.456, 0.8733], ["O", 0.8983, 0.5239, 0.7511], ["O", 0.9783, 0.6817, 0.8588], ["O", 0.1426, 0.4777, 0.7608], ["Al", 0.5749, 0.7089, 0.7322], ["O", 0.9981, 0.5051, 0.6494], ["Al", 0.9566, 0.5515, 0.6841], ["O", 0.3338, 0.8661, 0.7045], ["N", 0.8638, 0.3542, 0.6945], ["O", 0.8698, 0.1432, 0.9572], ["Al", 0.4429, 0.5399, 0.7977], ["Hf", 0.0392, 0.7044, 0.775], ["Hf", 0.3014, 0.0043, 0.6763], ["O", 0.515, 0.5093, 0.6492], ["Hf", 0.5757, 0.6477, 0.9275], ["O", 0.255, 0.8006, 0.8998], ["N", 0.3864, 0.7018, 0.6625], ["O", 0.8088, 0.194, 0.7504], ["Hf", 0.3218, 0.8249, 0.9417], ["Al", 0.2942, 0.6439, 0.7648], ["O", 0.3156, 0.4792, 0.8252], ["O", 0.9687, 0.2283, 0.8154], ["N", 0.1213, 0.3149, 0.655], ["N", 0.6753, 0.0137, 0.6932], ["N", 0.1578, 0.8226, 0.9596], ["O", 0.055, 0.5891, 0.8058], ["Hf", 0.9474, 0.2295, 0.8645], ["O", 0.0186, 0.9945, 0.8574], ["Al", 0.3327, 0.3283, 0.9435], ["N", 0.8577, 0.3568, 0.86], ["Al", 0.6801, 0.0243, 0.7327], ["O", 0.1874, 0.3241, 0.9619], ["Al", 0.9756, 0.341, 0.6635], ["N", 0.4347, 0.7145, 0.7945], ["N", 0.8323, 0.8825, 0.8033], ["Al", 0.7013, 0.8613, 0.8668], ["O", 0.8632, 0.6338, 0.6891], ["O", 0.7027, 0.4822, 0.8484], ["O", 0.3778, 0.2041, 0.9575], ["O", 0.5508, 0.1952, 0.9068], ["N", 0.6611, 0.5596, 0.901], ["Al", 0.6109, 0.5763, 0.8625], ["O", 0.9775, 0.4452, 0.959], ["O", 0.745, 0.343, 0.7965], ["N", 0.5265, 0.0037, 0.7536], ["O", 0.3114, 0.1983, 0.8128], ["O", 0.9654, 0.8327, 0.7507], ["Al", 0.29, 0.6828, 0.6991], ["N", 0.8902, 0.534, 0.9074], ["Al", 0.6177, 0.0688, 0.8374], ["Al", 0.8011, 0.7937, 0.7674], ["Al", 0.0782, 0.0094, 0.7376], ["N", 0.3284, 0.1958, 0.6562], ["O", 0.7819, 0.75, 0.8614], ["Al", 0.502, 0.3539, 0.6648], ["O", 0.1066, 0.5853, 0.7048], ["N", 0.5371, 0.1847, 0.8475], ["Hf", 0.875, 0.486, 0.8268], ["N", 0.6946, 0.8835, 0.7525], ["Al", 0.5644, 0.8936, 0.7805], ["O", 0.2508, 0.623, 0.8568], ["Al", 0.4766, 0.3089, 0.8327], ["Al", 0.5419, 0.6676, 0.6646], ["Al", 0.3484, 0.9332, 0.7416], ["Al", 0.2084, 0.0575, 0.7884], ["Hf", 0.7056, 0.377, 0.8844], ["O", 0.2681, 0.032, 0.754], ["N", 0.0908, 0.4258, 0.8955], ["Al", 0.2654, 0.4158, 0.7369], ["O", 0.4981, 0.0186, 0.6505], ["Hf", 0.677, 0.2016, 0.678], ["O", 0.8608, 0.6455, 0.962], ["Al", 0.8525, 0.4912, 0.9461], ["Hf", 0.408, 0.0422, 0.8778], ["Hf", 0.809, 0.9281, 0.6823], ["Hf", 0.178, 0.2862, 0.8093], ["Al", 0.5256, 0.184, 0.9453], ["O", 0.4577, 0.9097, 0.8484], ["N", 0.3783, 0.6271, 0.7292], ["O", 0.4797, 0.486, 0.9579], ["O", 0.4504, 0.411, 0.8599], ["Hf", 0.1457, 0.1929, 0.6855], ["O", 0.2611, 0.0781, 0.8818], ["O", 0.818, 0.2026, 0.6471], ["O", 0.5789, 0.4213, 0.7001], ["N", 0.6601, 0.8447, 0.6479], ["Hf", 0.9521, 0.8406, 0.8319], ["O", 0.7441, 0.0384, 0.8583], ["Al", 0.6548, 0.1803, 0.7739], ["O", 0.3421, 0.6772, 0.9602], ["O", 0.1719, 0.0203, 0.7031], ["Hf", 0.0948, 0.6102, 0.884], ["N", 0.6695, 0.6195, 0.7489], ["O", 0.5471, 0.7089, 0.8514], ["O", 0.4897, 0.1558, 0.7002], ["O", 0.4096, 0.5863, 0.9053], ["O", 0.6828, 0.3412, 0.9581], ["O", 0.9874, 0.961, 0.9622], ["O", 0.8491, 0.64, 0.7987], ["O", 0.931, 0.8305, 0.9152], ["Hf", 0.6951, 0.4775, 0.7735], ["Hf", 0.9743, 0.3937, 0.7341], ["Al", 0.4059, 0.7325, 0.837], ["O", 0.9667, 0.0459, 0.7118], ["Al", 0.7149, 0.5969, 0.7082], ["N", 0.9679, 0.1325, 0.9038], ["O", 0.5746, 0.2862, 0.7542], ["O", 0.2374, 0.768, 0.7593], ["O", 0.9782, 0.011, 0.6548], ["N", 0.6589, 0.7215, 0.6964], ["Al", 0.5362, 0.8941, 0.6657], ["Al", 0.4677, 0.2739, 0.7238], ["Al", 0.9997, 0.8149, 0.9488], ["O", 0.1065, 0.3276, 0.7153], ["O", 0.5497, 0.4596, 0.8042], ["O", 0.2475, 0.2929, 0.9094], ["N", 0.145, 0.2643, 0.8548], ["O", 0.6846, 0.8121, 0.9591], ["N", 0.488, 0.0106, 0.9559], ["N", 0.0836, 0.1167, 0.7741], ["Al", 0.1351, 0.1347, 0.8826], ["O", 0.3286, 0.4147, 0.7725], ["O", 0.6355, 0.3249, 0.6495], ["Hf", 0.8722, 0.0684, 0.7883], ["O", 0.6867, 0.8493, 0.9049], ["Al", 0.8549, 0.6806, 0.8923], ["N", 0.6728, 0.0576, 0.801], ["Hf", 0.8493, 0.9708, 0.9331], ["Hf", 0.0434, 0.3075, 0.9324], ["O", 0.1794, 0.8536, 0.6504], ["O", 0.3184, 0.2977, 0.718], ["O", 0.1167, 0.885, 0.8033]]}, "structure_after_r2scan": {"lattice_angstrom": [[9.567, 5.524, 0.0], [-9.567, 5.524, 0.0], [0.0, 0.0, 45.92]], "sites_fractional": [["Ga", 0.0019, 0.5084, 0.6098], ["Ga", 0.1669, 0.8399, 0.6115], ["Ga", 0.9952, 0.0086, 0.6146], ["Ga", 0.1593, 0.3343, 0.6152], ["Ga", 0.3354, 0.6752, 0.6179], ["Ga", 0.3258, 0.1741, 0.6145], ["Ga", 0.4958, 0.5034, 0.6084], ["Ga", 0.6665, 0.8447, 0.6085], ["Ga", 0.4947, 0.0076, 0.609], ["Ga", 0.6611, 0.3351, 0.6094], ["Ga", 0.8307, 0.6719, 0.6041], ["Ga", 0.8304, 0.1735, 0.6085], ["N", 0.1714, 0.6743, 0.5985], ["N", 0.3295, 0.0099, 0.5971], ["N", 0.161, 0.1699, 0.5983], ["N", 0.3279, 0.506, 0.5995], ["N", 0.4926, 0.8373, 0.5971], ["N", 0.4949, 0.3364, 0.5966], ["N", 0.6642, 0.672, 0.5958], ["N", 0.8352, 0.0088, 0.5961], ["N", 0.6623, 0.1711, 0.5955], ["N", 0.8306, 0.5038, 0.597], ["N", 0.9978, 0.8407, 0.5982], ["N", 0.9991, 0.3408, 0.5964], ["Ga", 0.1695, 0.6684, 0.5556], ["Ga", 0.333, 0.0024, 0.5549], ["Ga", 0.1662, 0.1675, 0.5559], ["Ga", 0.3301, 0.5009, 0.556], ["Ga", 0.497, 0.8326, 0.5548], ["Ga", 0.4979, 0.3322, 0.5544], ["Ga", 0.665, 0.667, 0.5531], ["Ga", 0.835, 0.0016, 0.5542], ["Ga", 0.6661, 0.1665, 0.5536], ["Ga", 0.8333, 0.4989, 0.5536], ["Ga", 0.0021, 0.8371, 0.5545], ["Ga", 0.0012, 0.3341, 0.5546], ["N", 0.0, 0.5, 0.5405], ["N", 0.1667, 0.8333, 0.5405], ["N", 0.0, 0.0, 0.5405], ["N", 0.1667, 0.3333, 0.5405], ["N", 0.3333, 0.6667, 0.5405], ["N", 0.3333, 0.1667, 0.5405], ["N", 0.5, 0.5, 0.5405], ["N", 0.6667, 0.8333, 0.5405], ["N", 0.5, 0.0, 0.5405], ["N", 0.6667, 0.3333, 0.5405], ["N", 0.8333, 0.6667, 0.5405], ["N", 0.8333, 0.1667, 0.5405], ["Ga", 0.0, 0.5, 0.4979], ["Ga", 0.1667, 0.8333, 0.4979], ["Ga", 0.0, 0.0, 0.4979], ["Ga", 0.1667, 0.3333, 0.4979], ["Ga", 0.3333, 0.6667, 0.4979], ["Ga", 0.3333, 0.1667, 0.4979], ["Ga", 0.5, 0.5, 0.4979], ["Ga", 0.6667, 0.8333, 0.4979], ["Ga", 0.5, 0.0, 0.4979], ["Ga", 0.6667, 0.3333, 0.4979], ["Ga", 0.8333, 0.6667, 0.4979], ["Ga", 0.8333, 0.1667, 0.4979], ["N", 0.1667, 0.6667, 0.484], ["N", 0.3333, 1.0, 0.484], ["N", 0.1667, 0.1667, 0.484], ["N", 0.3333, 0.5, 0.484], ["N", 0.5, 0.8333, 0.484], ["N", 0.5, 0.3333, 0.484], ["N", 0.6667, 0.6667, 0.484], ["N", 0.8333, 1.0, 0.484], ["N", 0.6667, 0.1667, 0.484], ["N", 0.8333, 0.5, 0.484], ["N", 0.0, 0.8333, 0.484], ["N", 1.0, 0.3333, 0.484], ["Ga", 0.1667, 0.6667, 0.4413], ["Ga", 0.3333, 1.0, 0.4413], ["Ga", 0.1667, 0.1667, 0.4413], ["Ga", 0.3333, 0.5, 0.4413], ["Ga", 0.5, 0.8333, 0.4413], ["Ga", 0.5, 0.3333, 0.4413], ["Ga", 0.6667, 0.6667, 0.4413], ["Ga", 0.8333, 1.0, 0.4413], ["Ga", 0.6667, 0.1667, 0.4413], ["Ga", 0.8333, 0.5, 0.4413], ["Ga", 0.0, 0.8333, 0.4413], ["Ga", 1.0, 0.3333, 0.4413], ["N", 0.0, 0.5, 0.4274], ["N", 0.1667, 0.8333, 0.4274], ["N", 0.0, 0.0, 0.4274], ["N", 0.1667, 0.3333, 0.4274], ["N", 0.3333, 0.6667, 0.4274], ["N", 0.3333, 0.1667, 0.4274], ["N", 0.5, 0.5, 0.4274], ["N", 0.6667, 0.8333, 0.4274], ["N", 0.5, 0.0, 0.4274], ["N", 0.6667, 0.3333, 0.4274], ["N", 0.8333, 0.6667, 0.4274], ["N", 0.8333, 0.1667, 0.4274], ["Ga", 0.0, 0.5, 0.3848], ["Ga", 0.1667, 0.8333, 0.3848], ["Ga", 0.0, 0.0, 0.3848], ["Ga", 0.1667, 0.3333, 0.3848], ["Ga", 0.3333, 0.6667, 0.3848], ["Ga", 0.3333, 0.1667, 0.3848], ["Ga", 0.5, 0.5, 0.3848], ["Ga", 0.6667, 0.8333, 0.3848], ["Ga", 0.5, 0.0, 0.3848], ["Ga", 0.6667, 0.3333, 0.3848], ["Ga", 0.8333, 0.6667, 0.3848], ["Ga", 0.8333, 0.1667, 0.3848], ["N", 0.1667, 0.6667, 0.3708], ["N", 0.3333, 1.0, 0.3708], ["N", 0.1667, 0.1667, 0.3708], ["N", 0.3333, 0.5, 0.3708], ["N", 0.5, 0.8333, 0.3708], ["N", 0.5, 0.3333, 0.3708], ["N", 0.6667, 0.6667, 0.3708], ["N", 0.8333, 1.0, 0.3708], ["N", 0.6667, 0.1667, 0.3708], ["N", 0.8333, 0.5, 0.3708], ["N", 0.0, 0.8333, 0.3708], ["N", 1.0, 0.3333, 0.3708], ["H", 0.3333, 1.0, 0.3486], ["H", 0.1667, 0.1667, 0.3486], ["H", 0.3333, 0.5, 0.3486], ["H", 0.5, 0.8333, 0.3486], ["H", 0.6667, 0.6667, 0.3486], ["H", 0.6667, 0.1667, 0.3486], ["H", 0.8333, 0.5, 0.3486], ["H", 0.0, 0.8333, 0.3486], ["H", 1.0, 0.3333, 0.3486], ["Ga", 0.0053, 0.4905, 0.9993], ["Ga", 0.1681, 0.8274, 0.0001], ["Ga", 0.0009, 0.9928, 0.0017], ["Ga", 0.1712, 0.3292, 0.0026], ["Ga", 0.3366, 0.6629, 0.0], ["Ga", 0.3378, 0.1612, 0.9993], ["Ga", 0.5009, 0.4947, 0.9995], ["Ga", 0.6686, 0.8262, 0.9992], ["Ga", 0.5023, 0.9954, 0.9972], ["Ga", 0.6721, 0.3298, 0.0006], ["Ga", 0.8362, 0.6586, 0.0023], ["Ga", 0.8393, 0.1594, 0.9973], ["N", 0.1673, 0.6587, 0.0141], ["N", 0.3361, 0.9968, 0.014], ["N", 0.1709, 0.1602, 0.0138], ["N", 0.3378, 0.4976, 0.0145], ["N", 0.5047, 0.8314, 0.0134], ["N", 0.5039, 0.3297, 0.0136], ["N", 0.6677, 0.6588, 0.0136], ["N", 0.8339, 0.9939, 0.0139], ["N", 0.6726, 0.1619, 0.0122], ["N", 0.8382, 0.4923, 0.0145], ["N", 0.001, 0.8269, 0.0153], ["N", 0.0019, 0.3243, 0.0141], ["Ga", 0.1665, 0.6655, 0.0563], ["Ga", 0.334, 0.9998, 0.0561], ["Ga", 0.1676, 0.1654, 0.0566], ["Ga", 0.3344, 0.5008, 0.0567], ["Ga", 0.5008, 0.8339, 0.0558], ["Ga", 0.5004, 0.3331, 0.0563], ["Ga", 0.6664, 0.6659, 0.0563], ["Ga", 0.8328, 0.9996, 0.0562], ["Ga", 0.6674, 0.1651, 0.0554], ["Ga", 0.8342, 0.4986, 0.0568], ["Ga", 0.0007, 0.8327, 0.0571], ["Ga", 0.9993, 0.3319, 0.0564], ["N", 0.0, 0.5, 0.0705], ["N", 0.1667, 0.8333, 0.0705], ["N", 0.0, 0.0, 0.0705], ["N", 0.1667, 0.3333, 0.0705], ["N", 0.3333, 0.6667, 0.0705], ["N", 0.3333, 0.1667, 0.0705], ["N", 0.5, 0.5, 0.0705], ["N", 0.6667, 0.8333, 0.0705], ["N", 0.5, 0.0, 0.0705], ["N", 0.6667, 0.3333, 0.0705], ["N", 0.8333, 0.6667, 0.0705], ["N", 0.8333, 0.1667, 0.0705], ["Ga", 0.0, 0.5, 0.1131], ["Ga", 0.1667, 0.8333, 0.1131], ["Ga", 0.0, 0.0, 0.1131], ["Ga", 0.1667, 0.3333, 0.1131], ["Ga", 0.3333, 0.6667, 0.1131], ["Ga", 0.3333, 0.1667, 0.1131], ["Ga", 0.5, 0.5, 0.1131], ["Ga", 0.6667, 0.8333, 0.1131], ["Ga", 0.5, 0.0, 0.1131], ["Ga", 0.6667, 0.3333, 0.1131], ["Ga", 0.8333, 0.6667, 0.1131], ["Ga", 0.8333, 0.1667, 0.1131], ["N", 0.1667, 0.6667, 0.1271], ["N", 0.3333, 1.0, 0.1271], ["N", 0.1667, 0.1667, 0.1271], ["N", 0.3333, 0.5, 0.1271], ["N", 0.5, 0.8333, 0.1271], ["N", 0.5, 0.3333, 0.1271], ["N", 0.6667, 0.6667, 0.1271], ["N", 0.8333, 1.0, 0.1271], ["N", 0.6667, 0.1667, 0.1271], ["N", 0.8333, 0.5, 0.1271], ["N", 0.0, 0.8333, 0.1271], ["N", 1.0, 0.3333, 0.1271], ["Ga", 0.1667, 0.6667, 0.1697], ["Ga", 0.3333, 1.0, 0.1697], ["Ga", 0.1667, 0.1667, 0.1697], ["Ga", 0.3333, 0.5, 0.1697], ["Ga", 0.5, 0.8333, 0.1697], ["Ga", 0.5, 0.3333, 0.1697], ["Ga", 0.6667, 0.6667, 0.1697], ["Ga", 0.8333, 1.0, 0.1697], ["Ga", 0.6667, 0.1667, 0.1697], ["Ga", 0.8333, 0.5, 0.1697], ["Ga", 0.0, 0.8333, 0.1697], ["Ga", 1.0, 0.3333, 0.1697], ["N", 0.0, 0.5, 0.1836], ["N", 0.1667, 0.8333, 0.1836], ["N", 0.0, 0.0, 0.1836], ["N", 0.1667, 0.3333, 0.1836], ["N", 0.3333, 0.6667, 0.1836], ["N", 0.3333, 0.1667, 0.1836], ["N", 0.5, 0.5, 0.1836], ["N", 0.6667, 0.8333, 0.1836], ["N", 0.5, 0.0, 0.1836], ["N", 0.6667, 0.3333, 0.1836], ["N", 0.8333, 0.6667, 0.1836], ["N", 0.8333, 0.1667, 0.1836], ["Ga", 0.0, 0.5, 0.2262], ["Ga", 0.1667, 0.8333, 0.2262], ["Ga", 0.0, 0.0, 0.2262], ["Ga", 0.1667, 0.3333, 0.2262], ["Ga", 0.3333, 0.6667, 0.2262], ["Ga", 0.3333, 0.1667, 0.2262], ["Ga", 0.5, 0.5, 0.2262], ["Ga", 0.6667, 0.8333, 0.2262], ["Ga", 0.5, 0.0, 0.2262], ["Ga", 0.6667, 0.3333, 0.2262], ["Ga", 0.8333, 0.6667, 0.2262], ["Ga", 0.8333, 0.1667, 0.2262], ["N", 0.1667, 0.6667, 0.2402], ["N", 0.3333, 1.0, 0.2402], ["N", 0.1667, 0.1667, 0.2402], ["N", 0.3333, 0.5, 0.2402], ["N", 0.5, 0.8333, 0.2402], ["N", 0.5, 0.3333, 0.2402], ["N", 0.6667, 0.6667, 0.2402], ["N", 0.8333, 1.0, 0.2402], ["N", 0.6667, 0.1667, 0.2402], ["N", 0.8333, 0.5, 0.2402], ["N", 0.0, 0.8333, 0.2402], ["N", 1.0, 0.3333, 0.2402], ["H", 0.3333, 1.0, 0.2624], ["H", 0.1667, 0.1667, 0.2624], ["H", 0.3333, 0.5, 0.2624], ["H", 0.5, 0.8333, 0.2624], ["H", 0.6667, 0.6667, 0.2624], ["H", 0.6667, 0.1667, 0.2624], ["H", 0.8333, 0.5, 0.2624], ["H", 0.0, 0.8333, 0.2624], ["H", 1.0, 0.3333, 0.2624], ["Hf", 0.279, 0.4542, 0.8729], ["O", 0.8942, 0.5215, 0.7514], ["O", 0.9713, 0.6763, 0.8589], ["O", 0.1384, 0.4742, 0.7607], ["Al", 0.571, 0.708, 0.7326], ["O", 1.0, 0.5069, 0.6497], ["Al", 0.9565, 0.5529, 0.6844], ["O", 0.3294, 0.8668, 0.7051], ["N", 0.863, 0.3559, 0.6946], ["O", 0.8718, 0.1403, 0.9573], ["Al", 0.4365, 0.5378, 0.798], ["Hf", 0.0343, 0.7014, 0.7757], ["Hf", 0.3013, 0.0058, 0.6768], ["O", 0.517, 0.5118, 0.6492], ["Hf", 0.5709, 0.6443, 0.9275], ["O", 0.2529, 0.8013, 0.8996], ["N", 0.3866, 0.704, 0.6627], ["O", 0.8022, 0.1936, 0.7504], ["Hf", 0.321, 0.823, 0.9412], ["Al", 0.2895, 0.6412, 0.7649], ["O", 0.3092, 0.477, 0.8253], ["O", 0.9627, 0.2233, 0.8155], ["N", 0.1231, 0.3172, 0.6552], ["N", 0.672, 0.0135, 0.6935], ["N", 0.1574, 0.8196, 0.9595], ["O", 0.0495, 0.5848, 0.8061], ["Hf", 0.9399, 0.2233, 0.864], ["O", 0.0143, 0.9891, 0.8571], ["Al", 0.3306, 0.328, 0.9436], ["N", 0.847, 0.3489, 0.8602], ["Al", 0.6729, 0.0234, 0.733], ["O", 0.1881, 0.3251, 0.9627], ["Al", 0.9777, 0.3431, 0.6643], ["N", 0.43, 0.7121, 0.7946], ["N", 0.8241, 0.8777, 0.8035], ["Al", 0.6925, 0.8546, 0.8669], ["O", 0.8621, 0.6344, 0.6892], ["O", 0.6966, 0.4773, 0.8488], ["O", 0.3754, 0.2029, 0.9578], ["O", 0.5436, 0.1892, 0.9071], ["N", 0.6541, 0.5541, 0.9014], ["Al", 0.6035, 0.5702, 0.8629], ["O", 0.9752, 0.4427, 0.9594], ["O", 0.7376, 0.3399, 0.7968], ["N", 0.5203, 0.0035, 0.754], ["O", 0.3052, 0.1945, 0.8131], ["O", 0.9594, 0.8288, 0.7508], ["Al", 0.2883, 0.684, 0.6992], ["N", 0.8841, 0.5293, 0.9073], ["Al", 0.6108, 0.0646, 0.8377], ["Al", 0.7958, 0.7923, 0.7673], ["Al", 0.0757, 0.0062, 0.7383], ["N", 0.3301, 0.1975, 0.6563], ["O", 0.7737, 0.7442, 0.8617], ["Al", 0.5034, 0.3558, 0.6649], ["O", 0.1053, 0.5856, 0.7051], ["N", 0.5284, 0.1798, 0.848], ["Hf", 0.869, 0.4814, 0.8273], ["N", 0.6896, 0.8835, 0.7528], ["Al", 0.5581, 0.8927, 0.7808], ["O", 0.2452, 0.621, 0.8572], ["Al", 0.469, 0.3042, 0.8331], ["Al", 0.5415, 0.6689, 0.6651], ["Al", 0.3411, 0.9298, 0.7424], ["Al", 0.2001, 0.0527, 0.7892], ["Hf", 0.6966, 0.3701, 0.8845], ["O", 0.2563, 0.0234, 0.7547], ["N", 0.0833, 0.4214, 0.8951], ["Al", 0.26, 0.4145, 0.737], ["O", 0.4984, 0.0196, 0.6503], ["Hf", 0.6775, 0.2031, 0.6781], ["O", 0.8612, 0.6422, 0.9623], ["Al", 0.8502, 0.487, 0.946], ["Hf", 0.399, 0.0361, 0.8781], ["Hf", 0.8069, 0.9287, 0.6832], ["Hf", 0.1719, 0.2839, 0.8095], ["Al", 0.522, 0.1813, 0.9454], ["O", 0.4511, 0.905, 0.8486], ["N", 0.3747, 0.6267, 0.7292], ["O", 0.4787, 0.4842, 0.9585], ["O", 0.4435, 0.4053, 0.8605], ["Hf", 0.1444, 0.1942, 0.6862], ["O", 0.2549, 0.0749, 0.8835], ["O", 0.8199, 0.205, 0.6475], ["O", 0.5791, 0.4245, 0.7001], ["N", 0.6604, 0.8453, 0.6482], ["Hf", 0.9426, 0.8337, 0.8321], ["O", 0.7364, 0.0317, 0.8586], ["Al", 0.648, 0.1785, 0.7746], ["O", 0.3429, 0.6784, 0.9605], ["O", 0.1719, 0.0226, 0.7033], ["Hf", 0.0894, 0.6071, 0.884], ["N", 0.6661, 0.6187, 0.7492], ["O", 0.5377, 0.7015, 0.852], ["O", 0.4906, 0.1604, 0.6999], ["O", 0.4015, 0.5775, 0.9063], ["O", 0.6802, 0.3371, 0.9584], ["O", 0.9856, 0.9563, 0.9621], ["O", 0.8439, 0.6352, 0.7996], ["O", 0.9255, 0.8245, 0.9151], ["Hf", 0.6878, 0.4758, 0.7745], ["Hf", 0.9677, 0.3921, 0.7349], ["Al", 0.3994, 0.7283, 0.8369], ["O", 0.9649, 0.0435, 0.7123], ["Al", 0.7154, 0.5992, 0.7088], ["N", 0.9626, 0.1263, 0.9035], ["O", 0.5676, 0.2856, 0.7546], ["O", 0.2319, 0.7642, 0.7598], ["O", 0.9765, 0.0116, 0.6549], ["N", 0.6573, 0.7226, 0.697], ["Al", 0.5366, 0.8956, 0.6656], ["Al", 0.4682, 0.2781, 0.7236], ["Al", 0.998, 0.8107, 0.9483], ["O", 0.1018, 0.3247, 0.7152], ["O", 0.5435, 0.4587, 0.805], ["O", 0.2366, 0.2895, 0.9105], ["N", 0.1408, 0.2608, 0.8548], ["O", 0.6824, 0.809, 0.9595], ["N", 0.4838, 0.0079, 0.9565], ["N", 0.0773, 0.1126, 0.7746], ["Al", 0.1276, 0.1294, 0.8823], ["O", 0.3249, 0.4144, 0.7724], ["O", 0.6361, 0.3264, 0.6495], ["Hf", 0.865, 0.0636, 0.7881], ["O", 0.6803, 0.8445, 0.9051], ["Al", 0.8474, 0.6736, 0.8923], ["N", 0.6669, 0.0556, 0.8014], ["Hf", 0.8461, 0.965, 0.9327], ["Hf", 0.0461, 0.3019, 0.9313], ["O", 0.1802, 0.8571, 0.6504], ["O", 0.3178, 0.3001, 0.718], ["O", 0.1098, 0.8804, 0.8041]]}, "definitions": "The barrier for holes is the channel's valence edge less the insulator's, and that for electrons is the insulator's conduction edge less the channel's. By our own rule, the glass's valence edge passes over one filled level for every 20 anions, which in oxides usually puts it 0.2 to 0.7 eV under the highest, and with nitrogen can put it further. Its conduction edge passes over up to as many empty levels that are spread over fewer than ten atoms.", "run_times": ["r²SCAN and HSE06 on the channel's crystal (4 atoms): 11 s on 16 vCPUs (Intel Xeon).", "melt, quench and vibrations of the glass with PET-MAD, 6 runs (119 atoms): 1,977 to 2,906 s each on 4 vCPUs (AMD EPYC).", "r²SCAN relaxation of the glass in the DFT code, 6 runs (119 atoms): 274 to 944 s each on 16 vCPUs (Intel Xeon).", "levels of the glass in the DFT code, once with HSE06 and twice with dielectric-dependent PBE0, 6 runs (119 atoms): 588 to 888 s each on 16 vCPUs (Intel Xeon).", "melt and quench of the insulator on the channel with PET-MAD, 10 runs (300 atoms): 1,550 to 3,020 s each on 16 vCPUs (AMD EPYC).", "r²SCAN relaxation of the stack in the DFT code, 10 runs (390 atoms): 512 to 1,685 s each on 16 vCPUs (Intel Xeon)."]}